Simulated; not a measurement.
{"formula": "Sc2MgAu", "space_group": "P4/mmm", "property": "plasma frequency and Fermi velocity", "method": {"name": "r²SCAN", "program": "The DFT code and BoltzTraP2 26.3.1", "known_error": "In our tests on 28 metals, its plasma frequencies missed the measured ones by 13% in the median and were mostly too high, most of all in the magnets Fe and FeSn, at 1.7 and 2.6 times the measured."}, "notes": ["BoltzTraP2 interpolated the bands from 224 irreducible k-points. The sums over the Fermi surface are at 300 K, without spin–orbit coupling. The plasma frequency is Drude's, unscreened. All electrons are taken to have one mean free path λ, which isn't calculated. Correlations that make electrons heavier are left out."], "values": {"plasma_frequency_eV": 4.24, "rms_fermi_velocity_1e5_m_per_s": 4.33, "resistivity_times_mean_free_path_1e-16_ohm_m2": 13.0, "lowest_plasma_frequency_eV": 3.35, "highest_plasma_frequency_eV": 4.62, "resistivity_times_mean_free_path_along_best_axis_1e-16_ohm_m2": 10.8, "resistivity_times_mean_free_path_along_worst_axis_1e-16_ohm_m2": 21.7}, "structure": {"cell": {"a": 3.502, "c": 6.828}, "sites": [["Sc", "2g", 0, 0, 0.2679], ["Mg", "1c", 0.5, 0.5, 0], ["Au", "1d", 0.5, 0.5, 0.5]], "relaxed_in": "r²SCAN", "starting_structure": "a calculated one from the Alexandria database"}, "ground_state": {"method": "r²SCAN", "program": "dft", "energy_above_hull_meV_per_atom": 73, "magnetic_order": "none"}, "notes_on_the_results": {"notes": ["The plasma frequency is 4.62 eV in the ab plane and 3.35 along c, with a root mean square of 4.24. On their own k-mesh, these sums have 0.77 states per eV and atom at the Fermi level.", "The resistivity times λ is 10.8 × 10⁻¹⁶ Ω m² in the ab plane and 21.7 along c, with a harmonic mean of 13.0."]}, "run_times": {"this_property": ["r²SCAN single point with band energies, 3 runs (4 atoms, 512 k-points): from 12 s (bands at 105 k-points) to 14 s (bands at 224 k-points) on 4 vCPUs (Intel Xeon), summing to 39 s.", "BoltzTraP2, band interpolation and Boltzmann transport, 2 runs (4 atoms, 5 bands): 7 s (105 irreducible k-points) and 7 s (224 irreducible k-points) on 4 vCPUs (AMD EPYC).", "Together these used 3.5 vCPU-minutes."]}}